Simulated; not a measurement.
{"series": "Al(N(CH3)2)(C2H5)2*, on the clean faces of conductors", "what_changes": "the face", "about": "These values are gathered from the members' own records, and the series may have further members that aren't given here. A pair of members is compared in the methods that have both. The methods disagree on it if two put it in opposite orders, each by more than any stated margin, and it's otherwise too close to tell if one is within that margin. Signs are counted likewise. A percentage is null where the mean size is within the margin. Agreement between methods doesn't show that they're right.", "quantities": [{"quantity": "the energy of Al(N(CH3)2)(C2H5)2(g) → Al(N(CH3)2)(C2H5)2*, in eV", "methods_and_checks": ["Plane-wave PAW DFT. rev-vdW-DF2 made the structures and vibrations, from starts that learned potentials proposed, and r²SCAN+rVV10, optB88-vdW and RPBE are single points on those structures. optB88-vdW is close kin to rev-vdW-DF2, so their agreement shows little, and RPBE has no dispersion, so it binds large fragments too weakly. A star marks what is adsorbed. Each fragment is alone in its cell on a clean face, where a film that grows is crowded and rough. Energies are electronic, with no zero-point energy unless they say so. Against 9 binding energies of H, O and small molecules on Ru, Rh and Ir, derived from measurements, the mean absolute error was 0.33 eV (29% of the mean size) in rev-vdW-DF2, 0.49 (43%) in r²SCAN+rVV10, 0.33 (29%) in optB88-vdW and 0.29 (25%) in RPBE. In rev-vdW-DF2, all of them were too strong. RPBE's error is mostly that of NH₃ and two alkanes, which it binds too weakly or not at all. In rev-vdW-DF2, 7 differences between them of over 0.2 eV (0.61 on average) were 25% off, and 100% had the right sign. So rev-vdW-DF2 missed our pass mark (0.2 eV and 25%, with differences under 50% off and 85% right in sign). Trends between faces are barely tested. No measured case had a halogen, a precursor or a large ligand, or was on Mo or a compound. In all 26 whole reactions that were checked against tabulated enthalpies (of metal halides, carbonyls and RuO₄), all four methods put the way from the gaseous precursor to the film too far uphill, by a mean 1.6 to 1.9 eV a molecule (47% to 57% of the mean size). Their spread doesn't show this error, and how it's shared among the steps is unknown."], "members": [{"member": "Al₃Sc(111)", "rev-vdW-DF2": -1.86, "r²SCAN+rVV10": -1.97, "optB88-vdW": -1.94, "RPBE": -0.3}, {"member": "Al₃Ta(110)", "note": "In DFT 1 of its 5 starts didn't stay whole, and the lowest of those became Al(N(CH3)2)(C2H5)* + C2H5*, so this minimum may be a high and short-lived one, whose energy is no guide to how strongly the face binds it.", "rev-vdW-DF2": -2.1, "r²SCAN+rVV10": -2.34, "optB88-vdW": -2.1, "RPBE": -0.55}, {"member": "Al₃Ti(110)", "note": "In DFT 1 of its 5 starts didn't stay whole, and the lowest of those became Al(N(CH3)2)(C2H5)* + C2H5*, so this minimum may be a high and short-lived one, whose energy is no guide to how strongly the face binds it.", "rev-vdW-DF2": -1.85, "r²SCAN+rVV10": -1.98, "optB88-vdW": -1.9, "RPBE": -0.44}, {"member": "D0₂₃-ZrAl₃(110)", "note": "In DFT 1 of its 5 starts didn't stay whole, and the lowest of those became Al(N(CH3)2)(C2H5)* + C2H5*, so this minimum may be a high and short-lived one, whose energy is no guide to how strongly the face binds it.", "rev-vdW-DF2": -2.13, "r²SCAN+rVV10": -2.36, "optB88-vdW": -2.13, "RPBE": -0.62}], "agreement": {"margin": 0.05, "all methods but RPBE": {"on_each_member's_sign": {"agree": 4, "disagree": 0}, "on_each_pair's_order": {"agree": 4, "disagree": 0, "too_close_to_tell": 2}}, "all methods": {"on_each_member's_sign": {"agree": 4, "disagree": 0}, "on_each_pair's_order": {"agree": 4, "disagree": 0, "too_close_to_tell": 2}}, "r²SCAN+rVV10 against rev-vdW-DF2": {"on_each_member's_sign": {"agree": 4, "disagree": 0}, "on_each_pair's_order": {"agree": 4, "disagree": 0, "too_close_to_tell": 2}, "mean_difference": -0.177, "mean_absolute_difference_as_percent_of_the_mean_size": 8.9, "mean_absolute_difference_in_changes_between_members_as_percent_of_their_mean_size": 45.4}, "optB88-vdW against rev-vdW-DF2": {"on_each_member's_sign": {"agree": 4, "disagree": 0}, "on_each_pair's_order": {"agree": 4, "disagree": 0, "too_close_to_tell": 2}, "mean_difference": -0.0325, "mean_absolute_difference_as_percent_of_the_mean_size": 1.6, "mean_absolute_difference_in_changes_between_members_as_percent_of_their_mean_size": 26.9}, "RPBE against rev-vdW-DF2": {"on_each_member's_sign": {"agree": 4, "disagree": 0}, "on_each_pair's_order": {"agree": 4, "disagree": 0, "too_close_to_tell": 2}, "mean_difference": 1.51, "mean_absolute_difference_as_percent_of_the_mean_size": 75.9, "mean_absolute_difference_in_changes_between_members_as_percent_of_their_mean_size": 45.4}}}]}